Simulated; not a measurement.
{"material": "amorphous Si₀.₈Ga₀.₂O₁.₉ on GaAs", "family": "amorphous insulators on silicon, germanium and other cubic channels", "design": {"channel": "GaAs", "host": "Si", "guest": "Ga", "share": 0.2, "nitrogen": 0}, "what": "one periodic stack of amorphous Si₀.₈Ga₀.₂O₁.₉ and GaAs(001), with two interfaces", "formula": "Ga58As40O107Si40", "method": "A stack is periodic, with two abrupt interfaces on GaAs(001), and has no native oxide, interlayer, hydrogen or fixed charge. Both of the channel's faces end in Ga. The insulator has just enough extra anions to take the electrons of the faces' cut bonds. The insulator was melted and quenched between the faces by the learned potential PET-MAD, with every mass set to 25 u, under restraints that keep the channel whole, its back bonds free of anions, the anions apart and the film unpolarised. Then r²SCAN relaxed it for up to about eight steps at one k-point, with the channel's inner planes held, and lined up the two sides by the potentials at their atoms. The insulator's edges are medians over 6 cells of the glass alone, which PET-MAD quenched and r²SCAN relaxed. They are from PBE0 with 1/ε∞ of exact exchange, in one snapshot of PET-MAD's zero-point and 300 K vibrations. The channel's edges are HSE06's at r²SCAN's lattice, with the valence edge raised as spin–orbit coupling raises r²SCAN's. The code is our DFT code, but for the channel's lattice and spin–orbit shift and the glass's ε∞, which are VASP's.", "check_against_measurements": {"summary": "This method failed its check, against internal photoemission from one group on 12 channels and photoemission from seven groups on silicon. Between channels, a change in the insulator's conduction edge over the channel's valence edge was 0.68 eV off (root mean square), where 0.5 was allowed and predicting no change gives 0.70. A change of insulator was 0.69 eV off for electrons, against 0.64, and 0.87 for holes, against 0.92. Without silica, both were about twice as far off as predicting no change. Against internal photoemission, the conduction edges of insulators other than silica lay 0.5 eV too low on silicon, on average, and 0.5 eV too high on germanium. Barriers for holes were 0.7 eV too high on average, and Al₂O₃'s and HfO₂'s on silicon 0.9 to 2.3 eV too high. Nine of the alloy channels weren't compared, SiGe among them. The channel's gap, which the barrier for electrons subtracts, is unchecked, as are the density, the permittivity and the bonds.", "properties": {}}, "caveats": ["The potential feels no long-range field, and it sets where the ions near the interface end up, and so the interface's dipole. Melting eight pairs again in r²SCAN moved their mean barriers by up to 0.7 eV, and the standard errors leave that out.", "A stack has a gap if r²SCAN gives it over 0.3 eV at its one k-point. The others are averaged in, and the mean is unsound if they are the majority.", "By our own rule, a cell is partly crystallised if its cations' strongest Bragg peak is over half a perfect crystal's. Glassy ones have 0.15 to 0.4 of it, and some lie between.", "The hybrid's gaps of these glasses can miss those of real films by about 2 eV either way. Silica's is 9.9 eV against a measured 8.9 (Afanas'ev and Stesmans, 2000)."], "this_stack": {"electron_barrier_ev": 2.972, "hole_barrier_ev": 4.017, "r2scan_gap_at_one_k_point_ev": 1.743}, "mean_of_all_stacks": {"electron_barrier_ev": 2.78, "hole_barrier_ev": 4.208, "percent_with_a_gap": 90.0}, "partly_crystallised": false, "strongest_bragg_peak_of_the_cations": 0.233, "mean_atom_of_the_channel_faces": {"bonds_to_insulator_anions": 2.0, "bonds_to_insulator_cations": 0.062, "bonds_along_the_face": 0.0, "share_with_under_four_bonds": 0.0}, "largest_force_left_ev_angstrom": 0.09, "quench_ps": 13.8, "structure_from_learned_potential": {"lattice_angstrom": [[11.336, 0.0, 0.0], [0.0, 11.336, 0.0], [0.0, 0.0, 32.52]], "sites_fractional": [["Ga", 0.0182, 0.9552, 0.4467], ["Ga", 0.2735, 0.2648, 0.4397], ["Ga", 0.0038, 0.494, 0.4234], ["Ga", 0.2803, 0.7659, 0.431], ["Ga", 0.4733, 0.9751, 0.4284], ["Ga", 0.7927, 0.2768, 0.4327], ["Ga", 0.4979, 0.4803, 0.4238], ["Ga", 0.6976, 0.7311, 0.4385], ["As", 0.1427, 0.372, 0.39], ["As", 0.3662, 0.1255, 0.3912], ["As", 0.1305, 0.8695, 0.391], ["As", 0.378, 0.6202, 0.3877], ["As", 0.6408, 0.365, 0.3878], ["As", 0.8954, 0.1142, 0.3989], ["As", 0.623, 0.8731, 0.3889], ["As", 0.8675, 0.6371, 0.3938], ["Ga", 0.0025, 0.2444, 0.3498], ["Ga", 0.2453, 0.001, 0.3479], ["Ga", 0.9985, 0.7515, 0.3487], ["Ga", 0.2514, 0.5023, 0.3455], ["Ga", 0.4986, 0.2445, 0.348], ["Ga", 0.7572, 0.005, 0.3505], ["Ga", 0.502, 0.7488, 0.3461], ["Ga", 0.7562, 0.506, 0.3475], ["As", 0.125, 0.125, 0.305], ["As", 0.375, 0.375, 0.305], ["As", 0.125, 0.625, 0.305], ["As", 0.375, 0.875, 0.305], ["As", 0.625, 0.125, 0.305], ["As", 0.875, 0.375, 0.305], ["As", 0.625, 0.625, 0.305], ["As", 0.875, 0.875, 0.305], ["Ga", 0.0, 0.0, 0.2614], ["Ga", 0.25, 0.25, 0.2614], ["Ga", 0.0, 0.5, 0.2614], ["Ga", 0.25, 0.75, 0.2614], ["Ga", 0.5, 0.0, 0.2614], ["Ga", 0.75, 0.25, 0.2614], ["Ga", 0.5, 0.5, 0.2614], ["Ga", 0.75, 0.75, 0.2614], ["As", 0.125, 0.375, 0.2179], ["As", 0.375, 0.125, 0.2179], ["As", 0.125, 0.875, 0.2179], ["As", 0.375, 0.625, 0.2179], ["As", 0.625, 0.375, 0.2179], ["As", 0.875, 0.125, 0.2179], ["As", 0.625, 0.875, 0.2179], ["As", 0.875, 0.625, 0.2179], ["Ga", 0.0, 0.25, 0.1743], ["Ga", 0.25, 0.0, 0.1743], ["Ga", 0.0, 0.75, 0.1743], ["Ga", 0.25, 0.5, 0.1743], ["Ga", 0.5, 0.25, 0.1743], ["Ga", 0.75, 0.0, 0.1743], ["Ga", 0.5, 0.75, 0.1743], ["Ga", 0.75, 0.5, 0.1743], ["As", 0.125, 0.125, 0.1307], ["As", 0.375, 0.375, 0.1307], ["As", 0.125, 0.625, 0.1307], ["As", 0.375, 0.875, 0.1307], ["As", 0.625, 0.125, 0.1307], ["As", 0.875, 0.375, 0.1307], ["As", 0.625, 0.625, 0.1307], ["As", 0.875, 0.875, 0.1307], ["Ga", 0.0003, 0.0042, 0.0883], ["Ga", 0.2489, 0.2561, 0.0856], ["Ga", 0.9969, 0.5063, 0.088], ["Ga", 0.2546, 0.7495, 0.0861], ["Ga", 0.5045, 0.001, 0.0876], ["Ga", 0.7422, 0.2534, 0.0853], ["Ga", 0.4965, 0.5065, 0.0834], ["Ga", 0.7465, 0.7502, 0.0865], ["As", 0.13, 0.4005, 0.0445], ["As", 0.3806, 0.1257, 0.0445], ["As", 0.128, 0.8805, 0.0443], ["As", 0.38, 0.6436, 0.0365], ["As", 0.6119, 0.3756, 0.0374], ["As", 0.8864, 0.1371, 0.0458], ["As", 0.6322, 0.883, 0.0424], ["As", 0.8717, 0.628, 0.0411], ["Ga", 0.0073, 0.2733, 0.0034], ["Ga", 0.2793, 0.9777, 0.0031], ["Ga", 0.9978, 0.7646, 0.0018], ["Ga", 0.2135, 0.5547, 0.9969], ["Ga", 0.4771, 0.2461, 0.9908], ["Ga", 0.7891, 0.9902, 0.0054], ["Ga", 0.5022, 0.7866, 0.9918], ["Ga", 0.791, 0.454, 0.0035], ["O", 0.9345, 0.1619, 0.5049], ["O", 0.1599, 0.7273, 0.6651], ["O", 0.1411, 0.0207, 0.8595], ["Si", 0.6435, 0.0967, 0.9349], ["O", 0.0128, 0.8199, 0.8221], ["O", 0.381, 0.6913, 0.7376], ["O", 0.798, 0.2421, 0.7383], ["O", 0.8319, 0.7875, 0.5442], ["Si", 0.7968, 0.1637, 0.5194], ["O", 0.3917, 0.3072, 0.7888], ["O", 0.1012, 0.0187, 0.4889], ["O", 0.2091, 0.3044, 0.6223], ["O", 0.6058, 0.8186, 0.5677], ["O", 0.7338, 0.6373, 0.6759], ["Si", 0.4939, 0.7701, 0.7518], ["O", 0.0494, 0.7139, 0.526], ["Ga", 0.1404, 0.8578, 0.6951], ["Si", 0.6933, 0.7642, 0.5341], ["O", 0.6053, 0.753, 0.9518], ["Ga", 0.8352, 0.5405, 0.8815], ["O", 0.7723, 0.8697, 0.9052], ["O", 0.3751, 0.8782, 0.8943], ["Si", 0.0603, 0.1232, 0.8797], ["Si", 0.0841, 0.1504, 0.5069], ["Si", 0.657, 0.3729, 0.6336], ["O", 0.582, 0.4833, 0.6482], ["O", 0.278, 0.0455, 0.9474], ["O", 0.2338, 0.5773, 0.5397], ["Si", 0.9215, 0.7498, 0.5078], ["O", 0.0566, 0.5084, 0.4881], ["O", 0.7919, 0.2343, 0.562], ["O", 0.7116, 0.0466, 0.5245], ["O", 0.8154, 0.5398, 0.7467], ["O", 0.6218, 0.7217, 0.8719], ["Si", 0.6968, 0.7481, 0.9143], ["Si", 0.5804, 0.4271, 0.8833], ["O", 0.0047, 0.214, 0.8463], ["Si", 0.3757, 0.9923, 0.725], ["O", 0.4295, 0.5562, 0.5868], ["O", 0.3767, 0.1302, 0.612], ["Si", 0.2723, 0.6265, 0.7594], ["O", 0.3975, 0.7009, 0.8457], ["Si", 0.883, 0.533, 0.7914], ["O", 0.9557, 0.0494, 0.9058], ["O", 0.5388, 0.9997, 0.9431], ["O", 0.4767, 0.9631, 0.5321], ["O", 0.5197, 0.1814, 0.531], ["O", 0.8643, 0.6209, 0.4912], ["O", 0.7169, 0.4267, 0.8903], ["O", 0.0002, 0.9352, 0.6789], ["O", 0.2634, 0.4731, 0.9529], ["Si", 0.3704, 0.6149, 0.5474], ["O", 0.6771, 0.848, 0.647], ["O", 0.7914, 0.645, 0.9224], ["O", 0.8853, 0.4069, 0.4572], ["Si", 0.2275, 0.1876, 0.948], ["O", 0.3768, 0.117, 0.749], ["O", 0.517, 0.3078, 0.8639], ["O", 0.4172, 0.0973, 0.8888], ["O", 0.4252, 0.3439, 0.4551], ["Si", 0.1029, 0.6078, 0.6838], ["O", 0.4437, 0.9031, 0.7562], ["O", 0.1259, 0.4933, 0.6554], ["O", 0.9992, 0.6151, 0.7841], ["Si", 0.2343, 0.3999, 0.6596], ["Si", 0.0651, 0.7394, 0.7868], ["O", 0.3667, 0.6516, 0.9224], ["O", 0.8895, 0.0312, 0.7551], ["O", 0.6862, 0.0688, 0.6995], ["Si", 0.1414, 0.6214, 0.5055], ["Si", 0.4685, 0.8565, 0.5654], ["O", 0.5815, 0.3268, 0.5949], ["O", 0.497, 0.4644, 0.9221], ["O", 0.3542, 0.4794, 0.6548], ["Ga", 0.2517, 0.3606, 0.7577], ["O", 0.2422, 0.3346, 0.7039], ["Si", 0.6811, 0.2047, 0.7129], ["Si", 0.4468, 0.0196, 0.6325], ["O", 0.5819, 0.0608, 0.6165], ["O", 0.8232, 0.771, 0.7319], ["O", 0.6052, 0.5917, 0.4534], ["Si", 0.1082, 0.2226, 0.6007], ["Si", 0.4716, 0.1935, 0.7745], ["Ga", 0.5073, 0.1945, 0.5891], ["O", 0.4428, 0.57, 0.5071], ["O", 0.4447, 0.0026, 0.681], ["O", 0.7693, 0.0449, 0.9516], ["O", 0.1614, 0.3478, 0.8029], ["O", 0.7231, 0.2313, 0.4817], ["O", 0.6718, 0.808, 0.4871], ["Si", 0.9709, 0.0613, 0.6546], ["Si", 0.5701, 0.0521, 0.5127], ["Si", 0.3574, 0.5061, 0.9183], ["O", 0.3479, 0.2597, 0.9562], ["Si", 0.523, 0.1608, 0.864], ["O", 0.1304, 0.181, 0.9843], ["O", 0.6199, 0.4179, 0.5051], ["Ga", 0.0919, 0.8735, 0.8654], ["Si", 0.584, 0.5524, 0.5025], ["Si", 0.4038, 0.9876, 0.9248], ["Si", 0.9159, 0.1613, 0.7376], ["Si", 0.5356, 0.668, 0.8381], ["O", 0.787, 0.4074, 0.6157], ["Ga", 0.0555, 0.6681, 0.9146], ["O", 0.0177, 0.221, 0.7644], ["O", 0.1552, 0.2409, 0.4767], ["O", 0.4145, 0.899, 0.6085], ["O", 0.5878, 0.7707, 0.7161], ["O", 0.6471, 0.1247, 0.8857], ["Si", 0.4642, 0.5523, 0.6356], ["Si", 0.9135, 0.4877, 0.4986], ["Si", 0.8344, 0.6413, 0.7116], ["O", 0.8519, 0.0451, 0.6286], ["Si", 0.028, 0.2982, 0.8062], ["O", 0.1308, 0.1809, 0.553], ["Si", 0.3319, 0.7453, 0.8872], ["O", 0.5355, 0.5177, 0.8424], ["O", 0.8008, 0.5784, 0.828], ["O", 0.3227, 0.5065, 0.7802], ["O", 0.5574, 0.7128, 0.792], ["O", 0.8894, 0.4335, 0.5423], ["Si", 0.8903, 0.9298, 0.9254], ["O", 0.177, 0.5783, 0.7263], ["O", 0.8952, 0.3637, 0.9776], ["O", 0.3086, 0.4634, 0.8741], ["O", 0.3824, 0.867, 0.4527], ["O", 0.99, 0.304, 0.599], ["O", 0.2434, 0.9604, 0.7137], ["O", 0.3806, 0.7566, 0.5482], ["O", 0.6694, 0.2817, 0.6709], ["O", 0.0569, 0.8159, 0.7438], ["O", 0.9631, 0.621, 0.6904], ["O", 0.5212, 0.1292, 0.8154], ["O", 0.93, 0.4017, 0.8036], ["Ga", 0.5513, 0.285, 0.488], ["O", 0.0809, 0.1015, 0.6256], ["O", 0.6078, 0.2124, 0.9606], ["O", 0.9037, 0.8903, 0.9763], ["Ga", 0.7092, 0.0027, 0.6492], ["O", 0.572, 0.2361, 0.7433], ["O", 0.0976, 0.6639, 0.9705], ["Ga", 0.9151, 0.8956, 0.7309], ["O", 0.9951, 0.5464, 0.8887], ["O", 0.1876, 0.7445, 0.8833], ["Si", 0.6284, 0.7351, 0.6705], ["O", 0.1987, 0.6674, 0.4643], ["O", 0.9258, 0.8374, 0.4689], ["O", 0.3806, 0.8813, 0.9729], ["O", 0.9611, 0.1601, 0.6901], ["Ga", 0.3838, 0.4308, 0.8275], ["O", 0.506, 0.6841, 0.6486], ["O", 0.2061, 0.7131, 0.7912], ["O", 0.6612, 0.6239, 0.5351], ["O", 0.1509, 0.2058, 0.9065], ["O", 0.9975, 0.8305, 0.9106], ["Si", 0.8655, 0.3444, 0.5814], ["O", 0.5496, 0.0767, 0.4645]]}, "structure_after_r2scan": {"lattice_angstrom": [[11.336, 0.0, 0.0], [0.0, 11.336, 0.0], [0.0, 0.0, 32.52]], "sites_fractional": [["Ga", 0.0171, 0.9459, 0.4495], ["Ga", 0.2683, 0.2576, 0.4421], ["Ga", 0.9997, 0.4888, 0.426], ["Ga", 0.2799, 0.7581, 0.4335], ["Ga", 0.4689, 0.9706, 0.4299], ["Ga", 0.791, 0.27, 0.4341], ["Ga", 0.4948, 0.4697, 0.4268], ["Ga", 0.691, 0.7202, 0.442], ["As", 0.1406, 0.3696, 0.3923], ["As", 0.3639, 0.1218, 0.3923], ["As", 0.1295, 0.8632, 0.3929], ["As", 0.3792, 0.6142, 0.3899], ["As", 0.6392, 0.3601, 0.3892], ["As", 0.8963, 0.1102, 0.4], ["As", 0.6227, 0.8682, 0.392], ["As", 0.8642, 0.6316, 0.3961], ["Ga", 0.0012, 0.2427, 0.3506], ["Ga", 0.2427, 0.9975, 0.3486], ["Ga", 0.9959, 0.7483, 0.3496], ["Ga", 0.2498, 0.5004, 0.3466], ["Ga", 0.4964, 0.242, 0.3486], ["Ga", 0.756, 0.0027, 0.3517], ["Ga", 0.5011, 0.7469, 0.3475], ["Ga", 0.7533, 0.5026, 0.3482], ["As", 0.125, 0.125, 0.305], ["As", 0.375, 0.375, 0.305], ["As", 0.125, 0.625, 0.305], ["As", 0.375, 0.875, 0.305], ["As", 0.625, 0.125, 0.305], ["As", 0.875, 0.375, 0.305], ["As", 0.625, 0.625, 0.305], ["As", 0.875, 0.875, 0.305], ["Ga", 0.0, 0.0, 0.2614], ["Ga", 0.25, 0.25, 0.2614], ["Ga", 0.0, 0.5, 0.2614], ["Ga", 0.25, 0.75, 0.2614], ["Ga", 0.5, 0.0, 0.2614], ["Ga", 0.75, 0.25, 0.2614], ["Ga", 0.5, 0.5, 0.2614], ["Ga", 0.75, 0.75, 0.2614], ["As", 0.125, 0.375, 0.2179], ["As", 0.375, 0.125, 0.2179], ["As", 0.125, 0.875, 0.2179], ["As", 0.375, 0.625, 0.2179], ["As", 0.625, 0.375, 0.2179], ["As", 0.875, 0.125, 0.2179], ["As", 0.625, 0.875, 0.2179], ["As", 0.875, 0.625, 0.2179], ["Ga", 0.0, 0.25, 0.1743], ["Ga", 0.25, 0.0, 0.1743], ["Ga", 0.0, 0.75, 0.1743], ["Ga", 0.25, 0.5, 0.1743], ["Ga", 0.5, 0.25, 0.1743], ["Ga", 0.75, 0.0, 0.1743], ["Ga", 0.5, 0.75, 0.1743], ["Ga", 0.75, 0.5, 0.1743], ["As", 0.125, 0.125, 0.1307], ["As", 0.375, 0.375, 0.1307], ["As", 0.125, 0.625, 0.1307], ["As", 0.375, 0.875, 0.1307], ["As", 0.625, 0.125, 0.1307], ["As", 0.875, 0.375, 0.1307], ["As", 0.625, 0.625, 0.1307], ["As", 0.875, 0.875, 0.1307], ["Ga", 0.9945, 0.0099, 0.0882], ["Ga", 0.2454, 0.257, 0.0863], ["Ga", 0.9907, 0.5088, 0.0886], ["Ga", 0.2507, 0.7507, 0.088], ["Ga", 0.5005, 0.0051, 0.0882], ["Ga", 0.7371, 0.2592, 0.0829], ["Ga", 0.4984, 0.5025, 0.0828], ["Ga", 0.7443, 0.7521, 0.0871], ["As", 0.1206, 0.3962, 0.0468], ["As", 0.3754, 0.1285, 0.045], ["As", 0.1225, 0.8806, 0.0474], ["As", 0.3711, 0.6373, 0.0404], ["As", 0.6128, 0.3832, 0.0322], ["As", 0.8802, 0.1405, 0.0436], ["As", 0.6256, 0.8834, 0.0443], ["As", 0.8632, 0.6254, 0.0422], ["Ga", 0.9964, 0.2828, 0.0011], ["Ga", 0.271, 0.9764, 0.0073], ["Ga", 0.9965, 0.7578, 0.0071], ["Ga", 0.208, 0.5449, 0.0015], ["Ga", 0.4722, 0.2441, 0.99], ["Ga", 0.7829, 0.9853, 0.0073], ["Ga", 0.4875, 0.779, 0.9992], ["Ga", 0.7797, 0.4848, 0.9892], ["O", 0.9321, 0.1488, 0.5071], ["O", 0.1327, 0.7014, 0.6682], ["O", 0.1299, 0.9949, 0.8637], ["Si", 0.6309, 0.0725, 0.9359], ["O", 0.9966, 0.7979, 0.8264], ["O", 0.3769, 0.6594, 0.7474], ["O", 0.7757, 0.2163, 0.7439], ["O", 0.8273, 0.7728, 0.5476], ["Si", 0.7936, 0.1503, 0.5201], ["O", 0.3757, 0.283, 0.7918], ["O", 0.1013, 0.007, 0.4919], ["O", 0.1957, 0.2809, 0.6277], ["O", 0.6032, 0.7987, 0.5724], ["O", 0.7154, 0.6092, 0.6851], ["Si", 0.4838, 0.7481, 0.7595], ["O", 0.0464, 0.7058, 0.5287], ["Ga", 0.1202, 0.8323, 0.6981], ["Si", 0.6893, 0.7455, 0.5378], ["O", 0.5886, 0.7219, 0.9616], ["Ga", 0.8232, 0.5038, 0.8895], ["O", 0.7666, 0.8183, 0.9153], ["O", 0.3544, 0.856, 0.9], ["Si", 0.0465, 0.0966, 0.8827], ["Si", 0.0815, 0.1382, 0.5098], ["Si", 0.646, 0.3515, 0.6368], ["O", 0.5679, 0.4591, 0.6524], ["O", 0.2654, 0.0346, 0.9509], ["O", 0.2274, 0.5655, 0.5431], ["Si", 0.9178, 0.7406, 0.5106], ["O", 0.0538, 0.5003, 0.4911], ["O", 0.7846, 0.223, 0.5623], ["O", 0.7083, 0.033, 0.5261], ["O", 0.7974, 0.5175, 0.7565], ["O", 0.6106, 0.6793, 0.882], ["Si", 0.6801, 0.7072, 0.9253], ["Si", 0.5653, 0.4006, 0.8861], ["O", 0.9845, 0.1831, 0.8494], ["Si", 0.3598, 0.964, 0.7289], ["O", 0.4146, 0.5427, 0.5935], ["O", 0.3661, 0.107, 0.6168], ["Si", 0.2585, 0.6034, 0.7656], ["O", 0.3888, 0.6796, 0.851], ["Si", 0.8702, 0.5116, 0.7998], ["O", 0.9422, 0.0218, 0.9087], ["O", 0.5279, 0.9749, 0.9441], ["O", 0.4767, 0.9469, 0.5363], ["O", 0.516, 0.1665, 0.535], ["O", 0.8617, 0.6119, 0.4936], ["O", 0.7021, 0.3929, 0.8933], ["O", 0.9828, 0.9151, 0.6836], ["O", 0.2557, 0.4539, 0.9591], ["Si", 0.3648, 0.5971, 0.5517], ["O", 0.6658, 0.819, 0.6534], ["O", 0.7605, 0.588, 0.938], ["O", 0.8826, 0.3992, 0.4598], ["Si", 0.2185, 0.1777, 0.9485], ["O", 0.3555, 0.0895, 0.7528], ["O", 0.4974, 0.2835, 0.8671], ["O", 0.4024, 0.0723, 0.891], ["O", 0.4225, 0.3318, 0.4572], ["Si", 0.0845, 0.5818, 0.6892], ["O", 0.4256, 0.8784, 0.7621], ["O", 0.1089, 0.4666, 0.6615], ["O", 0.9876, 0.5905, 0.7908], ["Si", 0.2192, 0.3756, 0.6651], ["Si", 0.0505, 0.7172, 0.7913], ["O", 0.3544, 0.6295, 0.9269], ["O", 0.8772, 0.0088, 0.7603], ["O", 0.6746, 0.0438, 0.7028], ["Si", 0.1384, 0.6133, 0.5082], ["Si", 0.4664, 0.8379, 0.5685], ["O", 0.5689, 0.3035, 0.5991], ["O", 0.4867, 0.4418, 0.9258], ["O", 0.3392, 0.4551, 0.6607], ["Ga", 0.2326, 0.3353, 0.7632], ["O", 0.2252, 0.3106, 0.7095], ["Si", 0.6644, 0.18, 0.7154], ["Si", 0.4357, 0.9959, 0.6368], ["O", 0.5708, 0.0376, 0.6212], ["O", 0.8108, 0.7457, 0.7392], ["O", 0.5975, 0.5796, 0.4577], ["Si", 0.094, 0.2037, 0.6045], ["Si", 0.4525, 0.1682, 0.7763], ["Ga", 0.4957, 0.1709, 0.5926], ["O", 0.4397, 0.5436, 0.5136], ["O", 0.4317, 0.9761, 0.6855], ["O", 0.7571, 0.0152, 0.9508], ["O", 0.1453, 0.3161, 0.8089], ["O", 0.7213, 0.2156, 0.482], ["O", 0.6636, 0.7922, 0.4914], ["Si", 0.9537, 0.0402, 0.6583], ["Si", 0.566, 0.0386, 0.516], ["Si", 0.3462, 0.4838, 0.923], ["O", 0.3439, 0.2449, 0.9534], ["Si", 0.5065, 0.1361, 0.8658], ["O", 0.1247, 0.1886, 0.9856], ["O", 0.6175, 0.398, 0.5063], ["Ga", 0.0785, 0.8487, 0.8695], ["Si", 0.5806, 0.5327, 0.5062], ["Si", 0.3886, 0.9675, 0.929], ["Si", 0.8956, 0.1391, 0.7418], ["Si", 0.5262, 0.6425, 0.8446], ["O", 0.774, 0.39, 0.618], ["Ga", 0.0494, 0.6482, 0.9206], ["O", 0.9954, 0.2054, 0.7678], ["O", 0.1545, 0.2307, 0.481], ["O", 0.4082, 0.8755, 0.6118], ["O", 0.5766, 0.753, 0.7237], ["O", 0.632, 0.1022, 0.8869], ["Si", 0.4492, 0.5294, 0.6418], ["Si", 0.9107, 0.4787, 0.5014], ["Si", 0.8179, 0.6148, 0.7199], ["O", 0.837, 0.0193, 0.6318], ["Si", 0.0098, 0.2726, 0.8112], ["O", 0.1224, 0.1638, 0.5571], ["Si", 0.3186, 0.7222, 0.8917], ["O", 0.5215, 0.4922, 0.846], ["O", 0.7926, 0.5589, 0.8377], ["O", 0.2968, 0.4808, 0.7876], ["O", 0.5534, 0.6984, 0.8002], ["O", 0.8851, 0.4245, 0.5453], ["Si", 0.8772, 0.9043, 0.9305], ["O", 0.1661, 0.5609, 0.7308], ["O", 0.8896, 0.3769, 0.9748], ["O", 0.2958, 0.4407, 0.8791], ["O", 0.3786, 0.8633, 0.4551], ["O", 0.9779, 0.2878, 0.6022], ["O", 0.2298, 0.927, 0.7167], ["O", 0.3814, 0.7383, 0.5499], ["O", 0.662, 0.2598, 0.674], ["O", 0.0409, 0.7918, 0.748], ["O", 0.9456, 0.5878, 0.6989], ["O", 0.5062, 0.1068, 0.8171], ["O", 0.9155, 0.38, 0.8127], ["Ga", 0.5472, 0.2644, 0.489], ["O", 0.0633, 0.0834, 0.6298], ["O", 0.6022, 0.1862, 0.9634], ["O", 0.8992, 0.8804, 0.9816], ["Ga", 0.6962, 0.9744, 0.6528], ["O", 0.5492, 0.2089, 0.7435], ["O", 0.0953, 0.654, 0.9758], ["Ga", 0.8987, 0.873, 0.7357], ["O", 0.9784, 0.5251, 0.8992], ["O", 0.1744, 0.7174, 0.8866], ["Si", 0.6134, 0.71, 0.6783], ["O", 0.1988, 0.6605, 0.4678], ["O", 0.9215, 0.8317, 0.4728], ["O", 0.369, 0.8741, 0.978], ["O", 0.9387, 0.1378, 0.6941], ["Ga", 0.3676, 0.4027, 0.8322], ["O", 0.4889, 0.6586, 0.6585], ["O", 0.1921, 0.6939, 0.796], ["O", 0.6587, 0.6044, 0.5386], ["O", 0.1363, 0.1843, 0.9078], ["O", 0.9879, 0.8072, 0.9159], ["Si", 0.8558, 0.332, 0.5831], ["O", 0.5402, 0.0712, 0.4685]]}, "definitions": "The barrier for holes is the channel's valence edge less the insulator's, and that for electrons is the insulator's conduction edge less the channel's. By our own rule, the glass's valence edge passes over one filled level for every 20 anions, which in oxides usually puts it 0.2 to 0.7 eV under the highest, and with nitrogen can put it further. Its conduction edge passes over up to as many empty levels that are spread over fewer than ten atoms.", "run_times": ["r²SCAN and HSE06 on the channel's crystal in our DFT code (8 atoms): 46 s on 16 vCPUs (Intel Xeon).", "melt, quench and vibrations of the glass with PET-MAD, 6 runs (116 atoms): 928 to 2,333 s each on 4 vCPUs (AMD EPYC, Intel Xeon).", "r²SCAN relaxation of the glass in our DFT code, 6 runs (116 atoms): 116 to 770 s each on 16 vCPUs (AMD EPYC, Intel Xeon).", "levels of the glass in our DFT code, once with HSE06 and twice with dielectric-dependent PBE0, 6 runs (116 atoms): 387 to 1,150 s each on 16 vCPUs (AMD EPYC, Intel Xeon).", "melt and quench of the insulator on the channel with PET-MAD, 10 runs (245 atoms): 546 to 1,340 s each on 16 vCPUs (AMD EPYC, Intel Xeon).", "r²SCAN relaxation of the stack in our DFT code, 10 runs (245 atoms): 225 to 753 s each on 16 vCPUs (AMD EPYC, Intel Xeon)."]}